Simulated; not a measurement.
{"formula": "LiNpI6", "space_group": "P-31m", "property": "orbital make-up of the electronic states", "method": {"name": "r²SCAN+rVV10, with Löwdin's projections of the states", "program": "our DFT code", "known_error": "In our tests on 61 crystals, our DFT code and VASP agreed within 0.05 eV on a centre and 1 point on a share nine times in ten, but another choice of orbitals often changes a share by 10 to 60% of itself, and typically moves a centre by 0.1 eV, or by 0.3 for an early metal's d and 0.7 for a metal's p."}, "notes": ["Our DFT code projects the states on free atoms' orbitals, made orthogonal by Löwdin's method, and our own script averages over energy, so counts and shares are approximate.", "A shell's centre is the mean energy of the middle 80% of its filled states, over all its element's atoms, and its marks are the means around their 10% and 90% points. Its count includes its share of the bonds, so a formally empty shell has one too.", "Energies are from the valence-band top, and states are counted down to −12 eV, or −17 for Np 6d and I 5p. A shell may have gaps between its marks, so its centre is a mean and needn't be a level. Weight in a distant band can pull a mark far out, and the centre too.", "In reality the 5f states of Np are much changed by spin–orbit coupling and by correlation, which are left out, so their figures are only a rough guide.", "The shares of the highest filled and the lowest empty state are means over any states that are degenerate with them. Those within 0.3 eV can differ, since a flatter band nearby can outweigh that state.", "The rest of the states lies in shells that aren't named, such as most elements' outer s, or in no orbital, as between the atoms. Most metals' empty p shells aren't projected on, so their neighbours' counts and shares take in part of that weight.", "The d shell of Np is wide enough to take in part of the neighbours' states, so its weight in the filled states can be too high.", "These states are calculated without spin–orbit coupling, which would split I 5p.", "The remaining notes are on the crystal's structure and ground state.", "A partly filled 5f shell has several states in r²SCAN, and a calculation can end in one that is up to 0.1 eV per atom above the lowest, with another gap and another ranking of the magnetic orders.", "The ground state's moments on neptunium are the spins alone, without the orbital moments that spin–orbit coupling brings. The real moments on neptunium, and their order, may be quite different, or they may vanish.", "r²SCAN puts the filled 5f levels of neptunium too high and the empty ones too low, so the real gap may be much wider than r²SCAN's, as it was by 1.5 to 2 eV in our tests of three dioxides.", "r²SCAN+rVV10 can choose the wrong magnetic order, or give one to a crystal that really has none."], "caution": "The crystal's structure or ground state is in some doubt; see the notes after the results.", "values": {"filled_shells": {"Np 6d": {"electrons_per_atom": 2.6, "centre_eV": null, "lower_mark_eV": null, "upper_mark_eV": -1.4}, "Np 5f": {"electrons_per_atom": 4.0, "centre_eV": -1.18, "lower_mark_eV": -1.8, "upper_mark_eV": -0.4}, "I 5p": {"electrons_per_atom": 5.1, "centre_eV": -1.59, "lower_mark_eV": -2.8, "upper_mark_eV": -0.5}}, "shares_within_0.3_eV_of_the_valence_band_top_percent": {"I 5p": 87, "Np 5f": 12, "Np 6d": 1, "the rest": 1}, "shares_within_0.3_eV_of_the_conduction_band_bottom_percent": {"I 5p": 51, "Np 5f": 47, "the rest": 1}, "shares_of_the_highest_filled_state_percent": {"I 5p": 99, "Np 5f": 1}, "shares_of_the_lowest_empty_state_percent": {"Np 5f": 62, "I 5p": 36, "the rest": 2}}, "structure": {"cell": {"a": 7.164, "c": 7.093}, "sites": [["Li", "1a", 0, 0, 0], ["Np", "1b", 0, 0, 0.5], ["I", "6k", 0.3272, 0, 0.2512]], "relaxed_in": "r²SCAN+rVV10", "starting_structure": "a calculated one, made by putting other elements into a structure from the Materials Project or the Crystallography Open Database and relaxing it with the learned potential PET-OMat"}, "ground_state": {"method": "r²SCAN+rVV10", "program": "our DFT code", "energy_above_hull_meV_per_atom": 91, "magnetic_order": "antiferromagnetic"}, "notes_on_the_results": {"notes": ["Part of Np 6d lies far down, among the s bands, which pull its lower mark down to −11.8 eV, and can pull its centre too, which comes out at −3.47 eV, so neither is given as a value.", "The remaining notes are on the crystal's structure and ground state.", "The crystal's relaxation moved far from the starting structure.", "The crystal's relaxation began in space group C2/m with 8 atoms in the primitive cell, and ended within 0.03 Å of the higher symmetry of space group P-31m."]}, "run_times": {"this_property": ["Our DFT code, r²SCAN+rVV10 single point with density of states (16 atoms, 48 k-points, 320-point k-mesh for the density of states, spin-polarised): 5.3 min on 16 vCPUs (Intel Xeon)."]}}